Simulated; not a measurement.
{"formula": "Sc3Ir5Si2", "space_group": "P4/mbm", "property": "Bader charges", "method": {"name": "r²SCAN, with Bader's analysis of the density", "program": "our DFT code", "known_error": "In our tests on over 100 crystals, our DFT code's and VASP's mean charges of an element differed by 0.01 e in the median, and by about 0.3 e at most, in perchlorates, where our DFT code's match a calculation with all the electrons."}, "notes": ["Sites are numbered by element in the order of the structure's list, and are given only where an element's atoms differ by 0.05 e or more.", "A Bader charge is not an oxidation state: in a salt it's usually smaller, and in an alloy it also counts how the atoms share the space.", "Our own script averages the atoms' charges, and gives any maximum of the density on a bond between two like atoms of a non-metal or metalloid to those atoms.", "Electrons between the atoms, as in an electride, count as an atom's unless the density has a maximum there.", "The values leave out spin–orbit coupling."], "values": {"mean_charges_e": {"Sc": 1.69, "Ir": -1.55, "Si": 1.35}, "charges_of_unlike_sites_e": {"Sc1": 1.62, "Sc2": 1.72, "Ir1": -1.51, "Ir2": -1.56}, "mean_basin_volumes_Å3": {"Sc": 9.9, "Ir": 22.2, "Si": 8.2}}, "structure": {"cell": {"a": 9.511, "c": 3.467}, "sites": [["Sc", "2a", 0, 0, 0], ["Sc", "4g", 0.173, 0.673, 0], ["Ir", "2c", 0, 0.5, 0.5], ["Ir", "8j", 0.0706, 0.2128, 0.5], ["Si", "4g", 0.3739, 0.8739, 0]], "relaxed_in": "r²SCAN", "starting_structure": "a calculated one from the Alexandria database"}, "ground_state": {"method": "r²SCAN", "program": "our DFT code", "energy_above_hull_meV_per_atom": 19, "magnetic_order": "none"}, "run_times": {"this_property": ["Our DFT code, r²SCAN single point with Bader charges (20 atoms, 288 k-points): 23 s on 16 vCPUs (AMD EPYC)."]}}